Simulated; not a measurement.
{"formula": "MgHfSe3", "space_group": "Cmc2_1", "property": "band gap under pressure", "method": {"name": "r²SCAN+rVV10, from cells of slightly less and more volume with the shape and atoms relaxed, at 0 K", "program": "dft", "known_error": "In our tests of r²SCAN on nine mostly stiff crystals without moments, the gap's dE/d ln V was on average 1.0 eV from the measured one and its dE/dP 7 meV per GPa, though a soft crystal's error per GPa can be many times that."}, "notes": ["Its molecules, chains or layers are only weakly bound to one another, so the modulus, and any slope per GPa, is rough.", "The slopes leave out spin–orbit coupling, which can change them.", "The remaining notes are on the crystal's structure and ground state.", "The gap in r²SCAN+rVV10 is typically 20 to 30% too narrow, by our tests."], "caution": "Some of these results are doubtful; see the notes after them.", "values": {"gap_slope_with_pressure_meV_per_GPa": null, "gap_slope_with_log_volume_eV": null, "least_direct_gap_slope_with_log_volume_eV": 2.74, "hydrostatic_bulk_modulus_GPa": 29.8}, "structure": {"cell": {"a": 3.818, "b": 19.094, "c": 6.702}, "sites": [["Mg", "4a", 0, 0.154, 0], ["Hf", "4a", 0, 0.3443, 0.0348], ["Se", "4a", 0, 0.0911, 0.3485], ["Se", "4a", 0, 0.2498, 0.6746], ["Se", "4a", 0, 0.418, 0.3398]], "relaxed_in": "r²SCAN+rVV10", "starting_structure": "a calculated one from the Alexandria database"}, "ground_state": {"method": "r²SCAN+rVV10", "program": "dft", "energy_above_hull_meV_per_atom": 101, "band_gap_eV": 1.63, "band_gap_with_spin_orbit_eV": 1.57, "magnetic_order": "none"}, "notes_on_the_results": {"notes": ["With 2% less and more volume (steps of 0.02 in ln V), and the shape and atoms relaxed, the pressure changes by +0.67 and −0.52 GPa, which is a bulk modulus of 29.8 GPa. Each 1% of volume changes a by 0.13%, b by 0.64% and c by 0.23%.", "The r²SCAN+rVV10 gap changes by −58 meV when squeezed and by +49 meV when stretched. Those make no single slope, as the bottom of the conduction bands moves to another k-point when stretched. The squeezed side alone gives a dE/d ln V of 2.89 eV and the stretched side 2.47, and neither counts as a result.", "The least direct gap changes by −59 meV when squeezed and by +51 meV when stretched, so its dE/d ln V is 2.74 eV and its dE/dP is −91.9 meV per GPa.", "In this method a strain lowers the structure's energy, so it is mechanically unstable, and these results are for it with its symmetry kept."]}, "run_times": {"this_property": ["r²SCAN+rVV10 relaxation in a fixed cell, 8 runs (10 atoms, 200 k-points): from 9 s (1 step) to 59 s (7 steps) on 16 vCPUs, summing to 3.4 min.", "r²SCAN+rVV10 single point with band energies, 3 runs (10 atoms, 36 k-points): from 12 s (bands at 67 k-points) to 20 s (bands at 66 k-points) on 16 vCPUs, summing to 44 s.", "Together these used 66 vCPU-minutes."]}}